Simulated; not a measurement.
{"formula": "C11H6As2Fe3O9", "space_group": "Cmc2_1", "property": "orbital make-up of the electronic states", "method": {"name": "r²SCAN+rVV10, with Löwdin's projections of the states", "program": "our DFT code", "known_error": "In our tests on 61 crystals, our DFT code and VASP agreed within 0.05 eV on a centre and 1 point on a share nine times in ten, but another choice of orbitals often changes a share by 10 to 60% of itself, and typically moves a centre by 0.1 eV, or by 0.3 for an early metal's d and 0.7 for a metal's p."}, "notes": ["Our DFT code projects the states on free atoms' orbitals, made orthogonal by Löwdin's method, and our own script averages over energy, so counts and shares are approximate.", "A shell's centre is the mean energy of the middle 80% of its filled states, over all its element's atoms, and its marks are the means around their 10% and 90% points. Its count includes its share of the bonds, so a formally empty shell has one too.", "What a shell has below the lowest energy that is counted, as in the 2s bands of N, O and F, is left out, so its count can be short.", "Energies are from the valence-band top, and states are counted down to −12 eV, or −17 for As 4s. A shell may have gaps between its marks, so its centre is a mean and needn't be a level. Weight in a distant band can pull a mark far out, and the centre too.", "The shares of the highest filled and the lowest empty state are means over any states that are degenerate with them. Those within 0.3 eV can differ, since a flatter band nearby can outweigh that state.", "The rest of the states lies in shells that aren't named, such as most elements' outer s, or in no orbital, as between the atoms. Most metals' empty p shells aren't projected on, so their neighbours' counts and shares take in part of that weight.", "The remaining notes are on the crystal's structure and ground state.", "In a crystal of molecules, the gap in r²SCAN+rVV10 was typically 35 to 45% narrower than by G₀W₀ in our tests."], "structure": {"cell": {"a": 10.589, "b": 12.189, "c": 12.783}, "sites": [["Fe", "4a", 0, 0.0601, 0], ["Fe", "4a", 0, 0.2714, 0.0718], ["Fe", "4a", 0, 0.3276, 0.8652], ["H", "8b", 0.1418, 0.315, 0.3829], ["H", "8b", 0.155, 0.345, 0.5194], ["H", "8b", 0.1609, 0.2061, 0.4751], ["C", "4a", 0, 0.0238, 0.3889], ["C", "4a", 0, 0.2696, 0.7403], ["C", "4a", 0, 0.4145, 0.0762], ["C", "8b", 0.1237, 0.0012, 0.0738], ["C", "8b", 0.1245, 0.4231, 0.8512], ["C", "8b", 0.128, 0.2479, 0.1555], ["C", "8b", 0.1849, 0.2907, 0.4565], ["As", "8b", 0.1325, 0.1997, 0.9425], ["O", "4a", 0, 0.0792, 0.3162], ["O", "4a", 0, 0.2302, 0.6588], ["O", "4a", 0, 0.4916, 0.5883], ["O", "8b", 0.2068, 0.0358, 0.6193], ["O", "8b", 0.2073, 0.483, 0.8418], ["O", "8b", 0.2117, 0.2304, 0.2106]], "relaxed_in": "r²SCAN+rVV10", "starting_structure": "a measured one from the Crystallography Open Database"}, "values": {"filled_shells": {"Fe 3d": {"electrons_per_atom": 6.9, "centre_eV": -1.83, "lower_mark_eV": -5.9, "upper_mark_eV": -0.3}, "H 1s": {"electrons_per_atom": 0.6, "centre_eV": -5.27, "lower_mark_eV": -8.7, "upper_mark_eV": -3.5}, "C 2p": {"electrons_per_atom": 2.4, "centre_eV": -5.59, "lower_mark_eV": -7.4, "upper_mark_eV": -2.7}, "As 4s": {"electrons_per_atom": 1.5, "centre_eV": -10.45, "lower_mark_eV": -13.7, "upper_mark_eV": -6.5}, "As 4p": {"electrons_per_atom": 3.2, "centre_eV": -2.54, "lower_mark_eV": -7.0, "upper_mark_eV": -0.4}, "O 2p": {"electrons_per_atom": 4.4, "centre_eV": -6.15, "lower_mark_eV": -8.8, "upper_mark_eV": -3.2}}, "shares_within_0.3_eV_of_the_valence_band_top_percent": {"Fe 3d": 53, "As 4p": 15, "C 2p": 11, "O 2p": 10, "H 1s": 1, "the rest": 10}, "shares_within_0.3_eV_of_the_conduction_band_bottom_percent": {"Fe 3d": 42, "As 4p": 16, "C 2p": 15, "O 2p": 6, "As 4s": 6, "H 1s": 1, "the rest": 14}, "shares_of_the_highest_filled_state_percent": {"Fe 3d": 55, "C 2p": 12, "O 2p": 10, "As 4p": 8, "the rest": 15}, "shares_of_the_lowest_empty_state_percent": {"Fe 3d": 42, "C 2p": 16, "As 4p": 11, "As 4s": 9, "O 2p": 6, "H 1s": 1, "the rest": 15}}, "ground_state": {"method": "r²SCAN+rVV10", "program": "our DFT code", "energy_above_hull_meV_per_atom": 315, "magnetic_order": "none"}, "run_times": {"this_property": ["Our DFT code, r²SCAN+rVV10 single point with density of states (62 atoms, 48 k-points, 245-point k-mesh for the density of states): 8.2 min on 16 vCPUs (Intel Xeon)."]}}